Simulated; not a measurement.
{"material": "amorphous Ti₀.₉Ba₀.₁O₁.₆₃N₀.₁₈ on 4H-SiC", "family": "amorphous insulators on GaN and silicon carbide", "design": {"channel": "4H-SiC", "host": "Ti", "guest": "Ba", "share": 0.1, "nitrogen": 0.1}, "what": "one cell of amorphous Ti₀.₉Ba₀.₁O₁.₆₃N₀.₁₈", "formula": "Ba4Ti33N6O61", "method": "Quenched from the melt with the learned potential PET-MAD, which also gave the vibrations, and relaxed with its cell in r²SCAN (our DFT code). The gap with vibrations is from one snapshot, so its difference from the gap at rest is noisy. A gap is at Γ. It passes over one filled level for every 20 anions, and up to as many empty ones that are spread over fewer than ten atoms. The optical permittivity is from r²SCAN in VASP.", "check_against_measurements": {"summary": "Barriers for holes were compared with 18 photoemission values from three groups, mostly of simple oxides on GaN. A change of insulator within one group's values was 0.63 eV off, against 1.03 eV for predicting no change, but among the metal oxides alone it was hardly better than predicting no change. Barriers for electrons failed the same check (1.6 eV off, no better than no change), and oxynitrides, the interface's own dipole and the other properties are unchecked.", "properties": {"barrier for holes": {"bar": "missed, with an error in a change of 0.63 eV, where 0.5 was allowed and predicting no change gives 1.03", "least_change_taken_as_resolved": "0.65 eV"}}, "failed": {"barrier for electrons": "an error in a change of 1.63 eV, against a bar of 0.50 and 1.60 for predicting no change"}}, "known_limit": "Against 12 measured cases on GaN and SiC, ten of this method's conduction edges were within about 0.8 eV, as often high as low. MgO's was about 3 eV too low, and that of an oxide of Al and Ti 1.5 eV too high. So a change in the barrier for electrons between insulators was no better than predicting none.", "caveats": ["By our own rule, a cell is partly crystallised if its cations' strongest Bragg peak is over half a perfect crystal's. Glassy ones have 0.15 to 0.4 of it, and some lie between.", "The hybrid's gaps of these glasses can miss those of real films by about 2 eV either way. Silica's is 9.9 eV against a measured 8.9 (Afanas'ev and Stesmans, 2000), and MgO's barriers on GaN are 2.3 eV for holes and 0.1 for electrons, against a measured 1.2 and 2.8 (Supardan and colleagues, 2019)."], "quench_ps": 14.4, "partly_crystallised": false, "gap_ev": {"r2scan": 2.859, "hse06": 3.908, "dielectric_dependent_pbe0": 4.193, "dielectric_dependent_pbe0_with_vibrations": 4.083}, "cations": {"Ba": {"anions_around": 7.75, "median_bond_angstrom": 2.778}, "Ti": {"anions_around": 5.606, "median_bond_angstrom": 1.949}}, "largest_force_left_ev_angstrom": 0.047, "structure_from_learned_potential": {"lattice_angstrom": [[11.017, 0.0, 0.0], [0.0, 11.017, 0.0], [0.0, 0.0, 11.017]], "sites_fractional": [["O", 0.1728, 0.9184, 0.0771], ["O", 0.0757, 0.6333, 0.121], ["O", 0.7357, 0.3919, 0.3315], ["O", 0.7085, 0.3394, 0.077], ["O", 0.8358, 0.5221, 0.9965], ["O", 0.8949, 0.9564, 0.9262], ["Ti", 0.1471, 0.3866, 0.4576], ["Ti", 0.2181, 0.7983, 0.7193], ["Ti", 0.2743, 0.9599, 0.43], ["O", 0.1379, 0.9294, 0.3115], ["Ti", 0.7859, 0.4559, 0.1721], ["O", 0.6848, 0.6088, 0.7858], ["N", 0.2769, 0.9499, 0.7346], ["Ti", 0.9117, 0.6697, 0.0516], ["Ti", 0.3592, 0.1047, 0.6688], ["O", 0.786, 0.5393, 0.5542], ["Ti", 0.1012, 0.0338, 0.7089], ["O", 0.8167, 0.1085, 0.0705], ["O", 0.3335, 0.6757, 0.7217], ["O", 0.1134, 0.0116, 0.528], ["Ti", 0.6667, 0.2462, 0.4014], ["Ti", 0.4111, 0.849, 0.2386], ["Ti", 0.5328, 0.8749, 0.5416], ["O", 0.3464, 0.0915, 0.4971], ["O", 0.8204, 0.1492, 0.4022], ["O", 0.295, 0.1057, 0.0308], ["Ti", 0.7521, 0.2356, 0.9667], ["O", 0.7162, 0.0804, 0.7444], ["O", 0.8958, 0.2721, 0.5887], ["N", 0.6453, 0.2773, 0.5634], ["Ba", 0.4072, 0.4996, 0.1102], ["O", 0.639, 0.5521, 0.1855], ["O", 0.4192, 0.0744, 0.8535], ["O", 0.5896, 0.8482, 0.8235], ["Ti", 0.5849, 0.0199, 0.8216], ["O", 0.9566, 0.7168, 0.8968], ["Ti", 0.012, 0.5505, 0.2737], ["N", 0.3517, 0.009, 0.2643], ["O", 0.2017, 0.171, 0.7036], ["Ba", 0.8132, 0.8311, 0.7037], ["O", 0.1816, 0.3851, 0.0455], ["O", 0.9691, 0.7183, 0.5534], ["O", 0.9144, 0.9516, 0.4436], ["Ti", 0.0437, 0.8562, 0.9259], ["Ti", 0.5512, 0.795, 0.982], ["Ti", 0.7966, 0.5037, 0.831], ["Ba", 0.2193, 0.3899, 0.7922], ["O", 0.6111, 0.0905, 0.3391], ["O", 0.7618, 0.8971, 0.2331], ["O", 0.7417, 0.3425, 0.8095], ["Ti", 0.5053, 0.6315, 0.7508], ["O", 0.2045, 0.8003, 0.895], ["Ti", 0.2002, 0.0642, 0.17], ["Ti", 0.1243, 0.7865, 0.1899], ["O", 0.1201, 0.49, 0.5919], ["N", 0.8563, 0.6154, 0.2214], ["O", 0.6774, 0.6982, 0.3804], ["O", 0.546, 0.7768, 0.1661], ["O", 0.6038, 0.1713, 0.9266], ["O", 0.4038, 0.3429, 0.9384], ["O", 0.9336, 0.5206, 0.7441], ["O", 0.4743, 0.4853, 0.689], ["Ti", 0.7002, 0.7074, 0.219], ["Ti", 0.4412, 0.1999, 0.9854], ["O", 0.5413, 0.7295, 0.6133], ["O", 0.2598, 0.2258, 0.2482], ["O", 0.5378, 0.5015, 0.466], ["Ti", 0.4752, 0.3592, 0.5623], ["O", 0.4303, 0.2515, 0.6832], ["Ti", 0.7656, 0.2354, 0.6758], ["Ti", 0.0433, 0.8437, 0.4597], ["O", 0.4816, 0.2238, 0.1479], ["O", 0.9227, 0.2395, 0.9124], ["O", 0.6874, 0.9145, 0.501], ["O", 0.1718, 0.4537, 0.2986], ["O", 0.3092, 0.3787, 0.5086], ["O", 0.4086, 0.8781, 0.0092], ["Ti", 0.9656, 0.1312, 0.5032], ["O", 0.9464, 0.0748, 0.6665], ["N", 0.418, 0.8477, 0.4138], ["Ti", 0.2879, 0.9618, 0.9238], ["O", 0.2011, 0.8108, 0.5315], ["Ti", 0.7504, 0.9929, 0.3702], ["O", 0.4935, 0.2853, 0.3897], ["O", 0.0605, 0.7182, 0.3354], ["O", 0.9698, 0.8324, 0.1002], ["O", 0.9806, 0.4835, 0.4225], ["O", 0.5063, 0.9962, 0.6557], ["Ti", 0.6881, 0.5367, 0.4266], ["Ti", 0.9774, 0.1125, 0.9905], ["Ti", 0.7854, 0.9334, 0.0621], ["Ti", 0.1206, 0.3218, 0.1715], ["O", 0.7471, 0.7559, 0.0417], ["Ba", 0.3333, 0.624, 0.4775], ["O", 0.9598, 0.4052, 0.1892], ["O", 0.0795, 0.2382, 0.4407], ["O", 0.2897, 0.738, 0.2154], ["O", 0.1057, 0.0336, 0.8906], ["O", 0.4914, 0.649, 0.9283], ["Ti", 0.956, 0.5546, 0.5788], ["O", 0.6395, 0.961, 0.0009], ["Ti", 0.4176, 0.1734, 0.2882], ["N", 0.0621, 0.1578, 0.1318], ["O", 0.0519, 0.8616, 0.7387]]}, "structure_after_r2scan": {"lattice_angstrom": [[10.954, 0.082, -0.189], [0.082, 11.069, 0.129], [-0.189, 0.129, 10.994]], "sites_fractional": [["O", 0.1685, 0.918, 0.0738], ["O", 0.0767, 0.6342, 0.125], ["O", 0.7353, 0.3921, 0.3301], ["O", 0.7159, 0.3411, 0.0671], ["O", 0.8417, 0.5228, 0.9937], ["O", 0.8946, 0.9571, 0.9246], ["Ti", 0.1497, 0.3863, 0.4665], ["Ti", 0.2183, 0.8022, 0.7202], ["Ti", 0.2717, 0.9584, 0.4291], ["O", 0.1367, 0.9299, 0.3098], ["Ti", 0.7876, 0.4545, 0.1698], ["O", 0.6914, 0.6131, 0.7872], ["N", 0.2744, 0.9533, 0.7323], ["Ti", 0.9105, 0.6707, 0.0497], ["Ti", 0.3528, 0.1088, 0.6686], ["O", 0.79, 0.5303, 0.5678], ["Ti", 0.0928, 0.0347, 0.7031], ["O", 0.8175, 0.1091, 0.063], ["O", 0.3419, 0.686, 0.7177], ["O", 0.1046, 0.0178, 0.5261], ["Ti", 0.6661, 0.2479, 0.3995], ["Ti", 0.4145, 0.846, 0.2453], ["Ti", 0.5304, 0.878, 0.5486], ["O", 0.343, 0.0859, 0.4975], ["O", 0.8199, 0.1486, 0.3973], ["O", 0.2927, 0.1046, 0.029], ["Ti", 0.7479, 0.2363, 0.9569], ["O", 0.7202, 0.0885, 0.7602], ["O", 0.9142, 0.2839, 0.5833], ["N", 0.6615, 0.2742, 0.5625], ["Ba", 0.3993, 0.4993, 0.1013], ["O", 0.6379, 0.5526, 0.1755], ["O", 0.4138, 0.0777, 0.8525], ["O", 0.5948, 0.8508, 0.8258], ["Ti", 0.5843, 0.0266, 0.8243], ["O", 0.9605, 0.72, 0.8967], ["Ti", 0.0161, 0.5492, 0.2745], ["N", 0.3557, 0.0052, 0.2622], ["O", 0.1965, 0.1738, 0.6954], ["Ba", 0.8104, 0.8271, 0.7026], ["O", 0.1767, 0.3862, 0.0659], ["O", 0.975, 0.7122, 0.5589], ["O", 0.908, 0.9415, 0.4408], ["Ti", 0.0441, 0.8586, 0.9294], ["Ti", 0.5558, 0.7945, 0.9786], ["Ti", 0.8003, 0.5007, 0.8286], ["Ba", 0.1463, 0.3679, 0.8257], ["O", 0.6072, 0.0944, 0.3319], ["O", 0.7609, 0.901, 0.2317], ["O", 0.7456, 0.3417, 0.8015], ["Ti", 0.5098, 0.631, 0.7507], ["O", 0.2036, 0.8006, 0.8929], ["Ti", 0.2027, 0.0622, 0.1681], ["Ti", 0.1242, 0.7879, 0.194], ["O", 0.1216, 0.4768, 0.6062], ["N", 0.8577, 0.6127, 0.2157], ["O", 0.687, 0.688, 0.3796], ["O", 0.5472, 0.7809, 0.167], ["O", 0.5951, 0.1803, 0.9275], ["O", 0.3787, 0.3422, 0.9279], ["O", 0.9449, 0.5162, 0.7565], ["O", 0.4841, 0.487, 0.6849], ["Ti", 0.6998, 0.7001, 0.2167], ["Ti", 0.4307, 0.2043, 0.9808], ["O", 0.5516, 0.7301, 0.6144], ["O", 0.2597, 0.2149, 0.2524], ["O", 0.5397, 0.4983, 0.4603], ["Ti", 0.4793, 0.3583, 0.5673], ["O", 0.4464, 0.242, 0.6791], ["Ti", 0.7866, 0.2309, 0.6752], ["Ti", 0.0395, 0.8385, 0.4605], ["O", 0.4743, 0.2355, 0.1445], ["O", 0.927, 0.2395, 0.9023], ["O", 0.6813, 0.9149, 0.4977], ["O", 0.1742, 0.455, 0.3089], ["O", 0.3138, 0.3785, 0.5115], ["O", 0.4087, 0.8766, 0.0005], ["Ti", 0.9671, 0.145, 0.4951], ["O", 0.9328, 0.0848, 0.6598], ["N", 0.4163, 0.8449, 0.4194], ["Ti", 0.2879, 0.9633, 0.9223], ["O", 0.2016, 0.8158, 0.5306], ["Ti", 0.7498, 0.9907, 0.3686], ["O", 0.4918, 0.2811, 0.3934], ["O", 0.0585, 0.7188, 0.3376], ["O", 0.9684, 0.8317, 0.1009], ["O", 0.9844, 0.4921, 0.4276], ["O", 0.5082, 0.9978, 0.662], ["Ti", 0.6925, 0.5293, 0.4331], ["Ti", 0.9765, 0.1105, 0.9874], ["Ti", 0.7859, 0.9357, 0.0622], ["Ti", 0.12, 0.3135, 0.189], ["O", 0.7458, 0.7587, 0.0401], ["Ba", 0.3343, 0.6229, 0.4819], ["O", 0.9585, 0.4023, 0.2], ["O", 0.0795, 0.2439, 0.422], ["O", 0.2903, 0.7377, 0.2189], ["O", 0.1027, 0.0367, 0.8848], ["O", 0.4978, 0.6488, 0.9271], ["Ti", 0.96, 0.5492, 0.5859], ["O", 0.6368, 0.9664, 0.0013], ["Ti", 0.4289, 0.1685, 0.286], ["N", 0.0617, 0.1575, 0.1294], ["O", 0.0486, 0.8681, 0.732]]}, "run_times": ["r²SCAN and HSE06 on the channel's crystal in our DFT code (8 atoms): 8 s on 16 vCPUs (Intel Xeon).", "melt, quench and vibrations of the glass with PET-MAD, 6 runs (104 atoms): 1,143 to 1,700 s each on 4 vCPUs (Intel Xeon).", "r²SCAN relaxation of the glass in our DFT code, 6 runs (104 atoms): 230 to 716 s each on 16 vCPUs (AMD EPYC, Intel Xeon).", "levels of the glass in our DFT code, once with HSE06 and twice with dielectric-dependent PBE0, 6 runs (104 atoms): 308 to 1,973 s each on 16 vCPUs (AMD EPYC, Intel Xeon).", "melt and quench of the insulator on the channel with PET-MAD, 10 runs (280 atoms): 973 to 1,430 s each on 16 vCPUs (AMD EPYC, Intel Xeon).", "r²SCAN relaxation of the stack in our DFT code, 10 runs (376 atoms): 237 to 542 s each on 16 vCPUs (AMD EPYC, Intel Xeon)."]}